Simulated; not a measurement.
{"title": "Cl₂ breaking the last Ge–Si back bond of (*Si)GeCl₃, on Si₀.₅Ge₀.₅(100)-(2×1), with one Cl on each dimer atom (after 2 Cl₂), at site 5", "sort": "cleavage of the last back bond", "process": "chemical etching, by neutral molecules or atoms in a vacuum, with no ions, light or solvent", "equation": "(*Si)GeCl₃ + Cl₂(g) → *SiCl + GeCl₄(g)", "notation": "A star marks an atom that is bound to the rest of the solid, a dot a dangling bond, and (g) one molecule or atom in the gas.", "surface": "Si₀.₅Ge₀.₅(100)-(2×1), with one Cl on each dimer atom. The surface had already been through (*Ge)(*Si)(*SiCl)GeCl + Cl₂(g) → (*Ge)(*Si)GeCl₂ + *SiCl₂. Then came (*Ge)(*Si)GeCl₂ + Cl₂(g) → (*Si)GeCl₃ + *GeCl. Each earlier step gave the lowest such product that a search found, whatever its barrier.", "molecules": ["Cl₂, chlorine"], "series": [{"series": "A molecule breaks one of a surface atom's bonds (the proton's relay: none; the surface: Si₀.₅Ge₀.₅(100)-(2×1), with one Cl on each dimer atom; the site: 5; the bond: to *Si (a back bond); the atom's end groups: Cl₃; the atom's bonds to the solid: 1; the earlier steps: 2 × Cl₂)", "what_changes": "the etchant", "here": "Cl₂"}, {"series": "A molecule breaks one of a surface atom's bonds (the etchant: Cl₂; the proton's relay: none; the atom's end groups: Cl₃; the atom's bonds to the solid: 1; the earlier steps: 2 × Cl₂; the kind of bond: one to the solid)", "what_changes": "the surface and its site", "here": "Si₀.₅Ge₀.₅(100)-(2×1), with one Cl on each dimer atom; site 5; (*Si)GeCl₃; bond to *Si (a back bond)"}, {"series": "A molecule breaks one of a surface atom's bonds (the etchant: Cl₂; the proton's relay: none; the surface: Si₀.₅Ge₀.₅(100)-(2×1), with one Cl on each dimer atom; the site: 5; the atom's end groups at first: Cl; the kind of bond: one to the solid; the earlier steps' gas: Cl₂)", "what_changes": "the number of earlier steps on that atom, and where an atom has unlike bonds the one that breaks", "here": "2, (*Si)GeCl₃, bond to *Si (a back bond)"}, {"series": "A molecule breaks one of a surface atom's bonds (the etchant: X₂; the proton's relay: none; the surface: Si₀.₅Ge₀.₅(100)-(2×1), with one X on each dimer atom; the site: atom 54, (*Si)GeX₃; the bond: to *Si (a back bond); the atom's end groups: X₃; the atom's bonds to the solid: 1; the earlier steps: 2 × X₂)", "what_changes": "the halogen X", "here": "Cl"}], "method": {"slab": "The slab was cut from the bulk crystal, with 7 atomic layers and an H-capped back. The lowest 2 layers and their H are held. For this record DFT relaxed all but the 32 held atoms of the slab's 84 (Ge₂₈Si₂₈H₁₆Cl₁₂), in a periodic cell of 11.07 by 11.07 Å at 90° (1.22 nm²) that is 25 Å high. The cell's sides and the held atoms' places were set beforehand, with our DFT code, another plane-wave PAW code.", "dft": "Plane-wave PAW DFT in VASP 6.6.1, with a cutoff of 500 eV, a 2×2 mesh of k-points shifted from Γ by 0.5 and 0.5 of a step, Gaussian smearing of 0.01 eV and a dipole correction. Each gas is one molecule in a box, at the same cutoff. The PAW datasets are VASP's Cl_h, Ge_GW, Ge_d, H_GW and Si, whose projectors are applied in real space on slabs. Of an element's two, the one with the d shell as valence is for its atoms in the bonds that the search named, those that leave, those bound to N, O or F before the step, and a gas's. Structures were converged on r²SCAN+rVV10's own forces, to 0.03 eV/Å unless a doubt says otherwise, by our optimiser, in which a learned potential only chooses the next point. Each energy is then a single point from a fresh start, with its total moment held at a whole number. Where a closed shell on a slab had orbitals that polarise easily, or a narrow gap, a start with opposed moments was tried too, and a triplet if that won, if the gap was narrow or, in r²SCAN+rVV10, if one atom had filled and empty levels close together. A molecule with a small gap was tried at other total moments. Other methods began from r²SCAN+rVV10's moments, and on a slab kept an open shell's total. The lowest state is given, and that search can miss a lower one. The values in HSE06-D3(BJ), rev-vdW-DF2 and RPBE are such single points on r²SCAN+rVV10's structures, and not those methods' own minima or saddles. RPBE has no dispersion term, so can put a state that dispersion binds, as it does a large adsorbed molecule, far too high. Short launches in RPBE start each run, seed its spins, and print the charges of r²SCAN+rVV10's orbitals, which they then hold still. Their energies and forces, of which VASP can warn, aren't used. HSE06's exact exchange is on VASP's coarser grid (PRECFOCK = Fast), which by an estimate puts about 1% of such cases off by 0.02 to 0.05 eV, or over 10% of a small value.", "search": "Paths were searched with the potential PET-MAD (PET-MAD-S 1.6, learned from r²SCAN without spin), with D3(BJ) added. From 1 choice of reacting atoms it relaxed 80 poses with the bonds half made, tried to climb from 16 of them to saddles, and drove the bonds from 26 other starts, and found 0 paths. A path, or another reaction altogether, may exist. Beside those counts, a second search from 31 new starts, with another learned potential, offered DFT no further path. Paths that begin after some other reaction were refused. That was so for 7 of the first search's tries, so another reaction may come first. The lowest product was also sought by a second search, from new starts. A further try sought open lines along which to lead the etchant to the bond, but none looked promising in PET-MAD, so DFT followed none.", "zero_point_terms": "They are harmonic, from the vibrations of 11 atoms at and around the reacting bonds, with all the others held. DFT's are from central differences of 0.03 Å, which soften the turning of an X–H, so that a free H₂'s or HF's reads up to about 200i cm⁻¹. "}, "known_errors": ["Where 17 saddles from the same search were set against experiments, mostly for small molecules on silicon and metals, r²SCAN+rVV10's energy from the gas was off by 0.38 eV on average (70% of their mean size), and too low in 16. Against seven measured activation energies of eliminations from silanes, halodisilanes and germanes in the gas, r²SCAN+rVV10 with zero-point terms was off by 0.18 eV on average (8%), and missed our mark on the changes between like reactions (0.28 eV off, or about 100% of their mean size). On those molecules ωB97M-V (7%) and CCSD(T) (5%) met our marks. The highest step of one atom's removal didn't predict the measured activation energies of eight whole etches of Si and SiO₂, and missed our mark. Three of those, all by halogens or their atoms, had a stage for which no path to a stable product was found, and the other five were off by 0.8 eV on average (about 80%). These checks, and any counts of repeated searches, are from calculations in our DFT code, another code. The quickest 26 of 28 steps that were searched afresh in both codes had the same sort of outcome, though in one a search found only a part of the path. Their r²SCAN+rVV10 barriers and other energies differed by a mean 0.018 eV (under 2%), and by at most 0.05 eV but for two reaction energies (0.13 and 0.28 eV), whose searches probably found different products. The other 2 weren't compared.", "In a random 44 steps with a whole barrier, a harder search from another seed moved that by a mean 0.04 eV (3%), and lowered no highest saddle by over 0.05 eV, but in two it found only a barrier 0.3 or 0.5 eV (5 or 48%) higher. Of eight with a partial or stray path, it lowered one by 1.05 eV (75% of those barriers' mean). Of 11 with no barrier, it gave a saddle in one. ", "Energies are electronic ones, extrapolated to no smearing, with no zero-point, thermal or entropy terms and no spin–orbit coupling. They hold for this slab and coverage, and the slab's size wasn't varied for this case.", "A surface that earlier steps prepared may not be in its lowest form. ", "The earlier steps leave the group in a pit, where its neighbours' new atoms can press on it, and its leaving relieves that strain. "], "doubts": ["In this step both of the molecule's halves form new bonds. A step in which one atom is taken and the rest escapes as a radical wasn't searched, and may be easier.", "The alloy is one random arrangement, with each layer half Ge and every dimer Si–Ge, whereas Ge gathers at a real face.", "Some of these results are doubtful; see the notes after them."], "reacting_bonds": {"mechanism_searched": "The reacting Ge atom gains Cl, and the Si atom from which it parts gains Cl.", "where_the_product's_search_began": "directly", "bonds_to_form": ["Ge54–Cl85", "Si43–Cl86"], "bonds_to_break": ["Cl85–Cl86", "Ge54–Si43"]}, "outcome": "No path for this step was found, so the barrier is unknown. The search ended thus: “The search with the potential found no path.” The product is the lowest that a separate search with the potential found, relaxed by DFT.", "values": [{"quantity": "barrier", "definition": "No path was found.", "eV": null}, {"quantity": "reaction energy", "definition": "The energy of the products apart less that of the reactants apart. It's negative where the step releases energy.", "eV": {"r²SCAN+rVV10": -3.83, "HSE06-D3(BJ)": -3.62, "rev-vdW-DF2": -3.52, "RPBE": -4.81}, "agreement": "The slab's 3 methods with dispersion agree on the sign, and span 0.31 eV, or 8% of r²SCAN+rVV10's value. RPBE, without dispersion, has the same sign as r²SCAN+rVV10.", "zero_point_term_to_add_eV": {"r²SCAN+rVV10": 0.03}}], "states": {"about": "All of these are r²SCAN+rVV10's, unless a key names another method. An atom's number is its place in the cell, and a bonded neighbour is any atom within about 1.3 times the sum of the covalent radii, which at a saddle can be a mere contact. A slab's gap and edges are those of the whole thin slab at its k-points, surface states and underside included, so they aren't the material's own. Those points omit Γ, so they can overstate even the slab's gap, and serve only to compare states. Where a molecule has no bound empty level, its LUMO is a state of its box. The dipole is the whole cell's, and is positive where its positive end is on top. Bader's charges are left out where their basins were doubtful, and on a slab with covalent bonds between like atoms, where their signs can mislead. Hirshfeld's are on another scale, and are usually several times smaller. ", "in_order": [{"state": "the surface before the step", "is": "a minimum", "lengths_Å": {"Ge54–Si43": 2.53}, "bonded_neighbours_Å": {"Si43": "Si51 2.38, Si35 2.43, Si34 2.45, Ge54 2.53", "Ge54": "Cl83 2.18, Cl78 2.18, Cl81 2.19, Cl84 2.77, Si43 2.53"}, "hirshfeld_charges_e": {"Si43": 0.02, "Ge54": 0.25}, "gap_eV": {"r²SCAN+rVV10": 1.53, "HSE06-D3(BJ)": 1.97}, "band_edges_from_the_vacuum_eV": {"r²SCAN+rVV10": {"highest_filled": -6.57, "lowest_empty": -5.03}, "HSE06-D3(BJ)": {"highest_filled": -6.83, "lowest_empty": -4.86}}, "dipole_e_Å": -1.06}, {"state": "the arriving gas", "is": "a molecule of Cl₂", "lengths_Å": {"Cl85–Cl86": 1.99}, "bonded_neighbours_Å": {"Cl85": "Cl86 1.99", "Cl86": "Cl85 1.99"}, "hirshfeld_charges_e": {"Cl85": 0.0, "Cl86": 0.0}, "homo_lumo_gap_eV": {"r²SCAN+rVV10": 3.5, "HSE06-D3(BJ)": 4.8}}, {"state": "the surface after the step", "is": "a minimum", "lengths_Å": {"Si43–Cl86": 2.06}, "bonded_neighbours_Å": {"Si43": "Cl86 2.06, Si51 2.33, Si34 2.34, Si35 2.35", "Cl86": "Si43 2.06"}, "hirshfeld_charges_e": {"Si43": 0.07, "Cl86": -0.05}, "gap_eV": {"r²SCAN+rVV10": 1.52, "HSE06-D3(BJ)": 1.9}, "band_edges_from_the_vacuum_eV": {"r²SCAN+rVV10": {"highest_filled": -6.3, "lowest_empty": -4.78}, "HSE06-D3(BJ)": {"highest_filled": -6.54, "lowest_empty": -4.63}}, "dipole_e_Å": -0.9}, {"state": "the leaving gas", "is": "a molecule of GeCl₄", "lengths_Å": {"Ge54–Cl85": 2.11}, "bonded_neighbours_Å": {"Ge54": "Cl85 2.11, Cl83 2.11, Cl78 2.11, Cl81 2.11", "Cl85": "Ge54 2.11"}, "hirshfeld_charges_e": {"Ge54": 0.41, "Cl85": -0.1}, "homo_lumo_gap_eV": {"r²SCAN+rVV10": 5.28, "HSE06-D3(BJ)": 6.34}}]}, "structures": {"about": "Positions in Å of the reacting groups and the atoms that hold them, with the vacuum along +z. The minima and saddles are r²SCAN+rVV10's. The slab is periodic in its plane, so two bonded atoms may be printed a cell apart.", "the surface before the step": "Si34 5.48 8.36 12.80; Si35 2.79 11.01 12.58; Si43 4.18 9.87 14.22; Si51 5.13 11.80 15.22; Ge54 3.62 9.15 16.58; Cl78 5.74 8.69 16.84; Cl81 3.11 11.03 17.58; Cl83 2.83 7.85 18.13; Cl84 2.97 6.86 15.15", "the surface after the step": "Si34 5.59 8.35 12.49; Si35 2.73 11.05 12.39; Si43 4.27 9.85 13.70; Si51 5.03 11.54 15.11; Cl84 2.36 5.98 16.01; Cl86 3.38 8.53 15.00"}, "notes_on_the_results": {"doubts": ["The layer is crowded, with a Cl of the reacting atom 3.07 Å from another atom's, and the energies include that strain or its relief."]}, "run_times": ["search for the lowest product with the learned potential PET-MAD and D3(BJ), 4 runs (82 to 86 atoms): 157 to 309 s each on 16 vCPUs (AMD EPYC, Intel Xeon).", "r²SCAN+rVV10 relaxation in VASP, with the learned potential PET-MAD choosing the steps (80 atoms): 689 s on 16 vCPUs (AMD EPYC).", "r²SCAN+rVV10 single point in VASP, after a rough start in RPBE, 16 runs (80 to 86 atoms): 258 to 915 s each on 32 vCPUs (AMD EPYC, Intel Xeon).", "r²SCAN+rVV10 relaxation of a molecule in VASP, with the learned potential PET-MAD choosing the steps, 3 runs (2 to 5 atoms): 92 to 142 s each on 8 vCPUs (AMD EPYC).", "r²SCAN+rVV10 single point of a molecule in VASP, after a rough start in RPBE, 3 runs (2 to 5 atoms): 130 to 140 s each on 8 vCPUs (AMD EPYC).", "r²SCAN+rVV10 relaxation in VASP, with the learned potential PET-MAD choosing the steps, 15 runs (81 to 86 atoms): 355 to 1,430 s each on 32 vCPUs (AMD EPYC, Intel Xeon).", "relaxations with the learned potential PET-MAD and D3(BJ) (84 atoms): 299 s on 8 vCPUs (AMD EPYC).", "search for the step's paths with the learned potential PET-MAD and D3(BJ), 2 runs (86 atoms): 4,782 to 4,838 s each on 16 vCPUs (AMD EPYC).", "starts for a second search with the learned potential PET-MAD and D3(BJ), 2 runs (86 atoms): 288 to 308 s each on 8 vCPUs (AMD EPYC).", "searches for saddles and their ends with a learned potential, and not DFT, 2 runs (86 atoms): 140 to 211 s each on one shared H100.", "first guesses at the step's saddles with the learned potential PET-MAD and D3(BJ) (86 atoms): 468 s on 16 vCPUs (Intel Xeon).", "relaxations with a learned potential, and not DFT (81 atoms): 32 s on one shared H100.", "checks of the proposed structures with the learned potential PET-MAD and D3(BJ) (86 atoms): 46 s on 8 vCPUs (AMD EPYC).", "rev-vdW-DF2 single point of a molecule in VASP, after a rough start in RPBE, 2 runs (2 to 5 atoms): 57 to 137 s each on 8 vCPUs (AMD EPYC).", "RPBE single point of a molecule in VASP, after a rough start in RPBE, 2 runs (2 to 5 atoms): 28 to 50 s each on 8 vCPUs (AMD EPYC).", "HSE06-D3(BJ) single point of a molecule in VASP, after a rough start in RPBE, 2 runs (2 to 5 atoms): 31 to 61 s each on 8 vCPUs (AMD EPYC).", "rev-vdW-DF2 single point in VASP, after a rough start in RPBE, 5 runs (81 to 86 atoms): 287 to 1,109 s each on 16 vCPUs (AMD EPYC, Intel Xeon).", "RPBE single point in VASP, after a rough start in RPBE, 5 runs (81 to 86 atoms): 185 to 615 s each on 16 vCPUs (AMD EPYC, Intel Xeon).", "HSE06-D3(BJ) single point in VASP, after a rough start in RPBE, 5 runs (81 to 86 atoms): 844 to 1,230 s each on 32 vCPUs (AMD EPYC).", "r²SCAN+rVV10 force constants by finite differences in VASP, 5 runs (81 to 86 atoms): 3,485 to 7,340 s each on 32 vCPUs (AMD EPYC, Intel Xeon).", "r²SCAN+rVV10 force constants by finite differences in VASP, 2 runs (2 to 5 atoms): 271 to 1,551 s each on 8 vCPUs (AMD EPYC).", "r²SCAN+rVV10 search for saddles and their ends in VASP, with the learned potential PET-MAD choosing the steps (86 atoms): 86,428 s on 32 vCPUs (Intel Xeon).", "search for open lines to the bond with the learned potential PET-MAD and D3(BJ) (86 atoms): 322 s on 16 vCPUs (Intel Xeon)."]}